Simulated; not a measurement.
{"series": "Core levels after adsorption of the hydrides of C, N, O and F on Mo(110), with half a layer of O in threefold hollows (2×1)", "what_changes": "the element", "about": "These values are gathered from the members' own records, and the series may have further members that aren't given here. A pair of members is compared in the methods that have both. The methods disagree on it if two put it in opposite orders, each by more than any stated margin, and it's otherwise too close to tell if one is within that margin. Signs are counted likewise. A percentage is null where the mean size is within the margin. Agreement between methods doesn't show that they're right.", "quantities": [{"quantity": "shift of the named atom's line from the free molecule's, in eV", "methods_and_checks": ["Plane-wave PAW DFT in VASP 6.6.1, as the difference of total energies with and without a core hole, corrected on a surface for the hole's periodic images. Each functional takes the same structure, which r²SCAN+rVV10 in our DFT code relaxed, mostly from a learned potential's proposal. Each element's binding energies are tied to one measured line, so the functionals' agreement on their size shows little, and it's their changes between members that test them. The runs have a frozen core, and on our test molecules r²SCAN's 2p shifts of Al, Si, P and S were on average 6 to 7% larger than all-electron PySCF's, by up to 0.6 eV, and some metals' were off by as large a share or more. A small shift whose initial- and final-state parts nearly cancel can be off by a larger one. A member with unlike atoms of an element gives the sort that its note names. Unless the quantity names an element, that atom can be of another element from one member to the next, as the one that binds comes first. Outside metals each face has its own zero, its vacuum level, so a change of binding energy between faces includes that of their potentials, and spectra wouldn't show it as it stands. Members can differ in their site and coverage, and their own records have the known errors."], "members": [{"member": "NH3", "note": "1s of N in NH3, bonded to 3 H, and to Mo of the surface; counted from free NH3's N bonded to 3 H", "r²SCAN": -0.13, "RPBE": -0.33, "PBEsol": -0.15}, {"member": "H2O", "note": "1s of O in H2O, bonded to 2 H, and to Mo of the surface; counted from free H2O's O bonded to 2 H", "r²SCAN": -0.86, "RPBE": -1.16, "PBEsol": -0.94}, {"member": "HF", "note": "1s of F in HF, bonded to H, and to Mo of the surface; counted from free HF's F bonded to H; its sort is unchecked against measurements", "r²SCAN": -3.13, "RPBE": -3.38, "PBEsol": -3.19}], "agreement": {"margin": 0.1, "all methods": {"on_each_member's_sign": {"agree": 3, "disagree": 0}, "on_each_pair's_order": {"agree": 3, "disagree": 0}}, "RPBE against r²SCAN": {"on_each_member's_sign": {"agree": 3, "disagree": 0}, "on_each_pair's_order": {"agree": 3, "disagree": 0}, "mean_difference": -0.25, "mean_absolute_difference_as_percent_of_the_mean_size": 18.2, "mean_absolute_difference_in_changes_between_members_as_percent_of_their_mean_size": 3.3}, "PBEsol against r²SCAN": {"on_each_member's_sign": {"agree": 3, "disagree": 0}, "on_each_pair's_order": {"agree": 3, "disagree": 0}, "mean_difference": -0.0533, "mean_absolute_difference_as_percent_of_the_mean_size": 3.9, "mean_absolute_difference_in_changes_between_members_as_percent_of_their_mean_size": 2.0}}}, {"quantity": "shift from the substrate's own line, of a surface atom that the species has changed, in eV", "methods_and_checks": ["Plane-wave PAW DFT in VASP 6.6.1, as the difference of total energies with and without a core hole, corrected on a surface for the hole's periodic images. Each functional takes the same structure, which r²SCAN+rVV10 in our DFT code relaxed, mostly from a learned potential's proposal. Each element's binding energies are tied to one measured line, so the functionals' agreement on their size shows little, and it's their changes between members that test them. The runs have a frozen core, and on our test molecules r²SCAN's 2p shifts of Al, Si, P and S were on average 6 to 7% larger than all-electron PySCF's, by up to 0.6 eV, and some metals' were off by as large a share or more. A small shift whose initial- and final-state parts nearly cancel can be off by a larger one. A member with unlike atoms of an element gives the sort that its note names. Unless the quantity names an element, that atom can be of another element from one member to the next, as the one that binds comes first. Outside metals each face has its own zero, its vacuum level, so a change of binding energy between faces includes that of their potentials, and spectra wouldn't show it as it stands. Members can differ in their site and coverage, and their own records have the known errors."], "members": [{"member": "NH3", "note": "3d5/2 of surface Mo bonded to O and 10 Mo, and to N of the species", "r²SCAN": 0.24, "RPBE": 0.18, "PBEsol": 0.19}, {"member": "H2O", "note": "3d5/2 of surface Mo bonded to O and 10 Mo, and to O of the species", "r²SCAN": 0.26, "RPBE": 0.21, "PBEsol": 0.22}, {"member": "HF", "note": "3d5/2 of surface Mo bonded to O and 10 Mo, and to F of the species; its sort is unchecked against measurements", "r²SCAN": 0.18, "RPBE": 0.13, "PBEsol": 0.14}], "agreement": {"margin": 0.1, "all methods": {"on_each_member's_sign": {"agree": 3, "disagree": 0}, "on_each_pair's_order": {"agree": 0, "disagree": 0, "too_close_to_tell": 3}}, "RPBE against r²SCAN": {"on_each_member's_sign": {"agree": 3, "disagree": 0}, "on_each_pair's_order": {"agree": 0, "disagree": 0, "too_close_to_tell": 3}, "mean_difference": -0.0533, "mean_absolute_difference_as_percent_of_the_mean_size": 23.5, "mean_absolute_difference_in_changes_between_members_as_percent_of_their_mean_size": null}, "PBEsol against r²SCAN": {"on_each_member's_sign": {"agree": 3, "disagree": 0}, "on_each_pair's_order": {"agree": 0, "disagree": 0, "too_close_to_tell": 3}, "mean_difference": -0.0433, "mean_absolute_difference_as_percent_of_the_mean_size": 19.1, "mean_absolute_difference_in_changes_between_members_as_percent_of_their_mean_size": null}}}]}